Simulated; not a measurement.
{"formula": "TmTiGe", "space_group": "P4/nmm", "property": "optical response and colour of a metal", "method": {"name": "r²SCAN", "program": "our DFT code", "known_error": "In our tests on 21 metals, its reflectance near 633 nm missed the measured one by 4 percentage points in the median, but by 19 to 28 in copper, TiN and AuAl₂, and in an earlier test by 38 in VN."}, "notes": ["The spectrum is that of independent particles, without local fields or spin–orbit coupling. The free electrons' damping isn't calculated, but taken as 0.1 eV. The transitions between bands are smeared by 0.1 eV, and their lifetimes, which would smooth peaks and dips, are left out.", "A reflectance is a flat surface's at normal incidence, and the colour is that of its mirror reflection in daylight. They and ε are means over polarisations. The film is free-standing and has that mean ε, and the sunlight is AM1.5G. The sphere is far smaller than the wavelength, and a value for a range is a mean over photon energy. The dip is the lowest clear local minimum from 390 to 750 nm, and its place is only rough.", "These are the figures of the magnetic order that is given, and can change much with that order. The plasma energy and colour can be far off if the moments are false. The 4f electrons of Tm are held in the core, so every transition from or to them is missing.", "The lowest plasmon is taken as the first energy at which ε₁ rises through zero with an ε₂ under 2, or under 5 if that zero is sharp. The strongest peak of energy loss can lie far higher. Over 8 eV ε₁ often grazes zero, so the plasmon can be many eV wide, and another zero could have counted. Its energy hasn't been tested against measurement.", "The remaining notes are on the crystal's structure and ground state.", "Tm is calculated as trivalent, with its 4f electrons held in the core, so their moment and levels are left out. Its PAW file is pslibrary's, regenerated with an added f projector that was set by agreement with VASP.", "r²SCAN can give a metal moments that are too large, or that the real one lacks, and can choose the wrong order."], "caution": "The crystal's structure or ground state is in some doubt; see the notes after the results.", "structure": {"origin_choice": 2, "cell": {"a": 4.004, "c": 7.586}, "sites": [["Tm", "2c", 0.25, 0.25, 0.3469], ["Ti", "2a", 0.75, 0.25, 0], ["Ge", "2c", 0.25, 0.25, 0.7515]], "relaxed_in": "r²SCAN", "starting_structure": "a calculated one from the Materials Project"}, "values": {"unscreened_plasma_energy_of_free_electrons_eV": 2.82, "least_unscreened_plasma_energy_over_polarisations_eV": 1.6, "polarisation_of_plasmon_and_onset": "across c", "lowest_plasmon_eV": 16.02, "interband_onset_eV": null, "reflectance_percent": {"450 nm": 54, "550 nm": 47, "633 nm": 45, "650 nm": 43}, "permittivity_at_633_nm": {"ε1": 12, "ε2": 16}, "dip_in_reflectance": {"wavelength_nm": 690, "reflectance_percent": 41}, "interband_ε2": {"0.5 eV": 20, "0.75 eV": 18, "1 eV": 18, "1.25 eV": 20, "1.5 eV": 20, "2 eV": 17, "3 eV": 12, "5 eV": 8.0}, "colour_CIELAB": {"L*": 74, "a*": 1, "b*": -5, "C*": 5}, "sunlight_absorbed_by_an_opaque_piece_percent": 52, "daylight_through_a_10_nm_film_percent": 24, "width_of_hyperbolic_range_eV": 0.0, "absorption_of_a_small_sphere_in_water_um2_per_um3": {"400 to 700 nm": 13, "700 to 1350 nm": 5.6}, "mean_interband_ε2_from_800_to_2500_nm": 19}, "ground_state": {"method": "r²SCAN", "program": "our DFT code", "energy_above_hull_meV_per_atom": 0, "magnetic_order_without_4f_moments": "ferromagnetic"}, "notes_on_the_results": {"notes": ["The free electrons' plasma energy is 2.82 eV (3.3 across c and 1.6 along c). The plasmon is given for light polarised across c, where the crystal conducts best. That polarisation's ε₁ first rises through zero at 0.63 eV, but with an ε₂ of 20 that is too damped to count as a plasmon. The lowest zero that is sharp, or has little loss, is the plasmon at 16.02 eV.", "Up to 8 eV, the mean ε₂ of the transitions between bands has local peaks of 21 at 1.4 eV, 20 at 2.6 eV and 10 at 7.0 eV. For light polarised across c, the ε₂ of the transitions between bands is already over 1 at 0.3 eV, the lowest energy that is looked at, so no onset is given. A clear window, in which it stays under 1 just above the plasmon, is looked for only where the plasmon lies under 5 eV.", "At 633 nm, depending on the polarisation, it reflects 45% across c and 43% along c, a contrast of 2 points.", "Between 0.5 and 5 eV, a small sphere of it in water absorbs with its most prominent peak at 1.68 eV, where its cross-section for each volume is 9.0 μm² per μm³ and ε is 1.6 + 14i for the polarisation that absorbs most. By 5 eV that cross-section has risen further, to 49. The sphere's plasmon needs ε₁ near −3.5 and a small ε₂.", "From 2.96 eV to 3.37 eV, ε₁ is negative for one polarisation and positive for another, and that is the widest of several such stretches. But to count as hyperbolic it has to be larger in size than ε₂ in both, and no such range is 0.05 eV wide. Within that stretch it comes nearest at 3.30 eV, where ε is −0.86 + 8.9i across c and 0.90 + 9.0i along c.", "The remaining notes are on the crystal's structure and ground state.", "Learned potentials relaxed some other structures of this formula and put them higher, and DFT didn't calculate them, so one may still be lower."]}, "run_times": {"this_property": ["Our DFT code, r²SCAN single point with independent-particle optics (6 atoms, 1,024 k-points, 56 empty bands, spin-polarised): 14 min on 4 vCPUs (AMD EPYC)."]}}